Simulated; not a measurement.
{"material": "amorphous SiO₂/largely crystalline HfO₂ with an oxide layer of 50% Li and 50% U", "family": "dipole layers between amorphous silica and largely crystalline hafnia", "design": {"dopant": "Li", "codopant": "U", "share": 50}, "added_cations_1e14_per_cm2": {"Li": 3.63, "U": 3.63}, "method": "Learned potentials made this structure. NEP89 quenched the two films, and PET-MAD relaxed them, and then, with every mass set to 25 u, melted the middle of the stack at 5000 K, held it at 3200 K for 4.5 ps, cooled it to 1400 K in 9 ps and then to 100 K, and relaxed it. r²SCAN at 500 eV (PAW, Γ point, dipole correction) then relaxed it for up to 12 steps, towards 0.12 eV/Å. Atoms tagged 0 stayed where the potentials put them, and those tagged 2 moved as one body. The undoped stacks' and crystalline oxides' values were calculated beforehand in the DFT code, with the same PAW files. A threshold shift is the vacuum step of a blank, which is the same stack with a layer of HfO₂, less this stack's.", "check_against_measurements": "This method missed its check: for six elements, differences between mean shifts were 0.32 V off, where 0.25 was allowed and predicting no change gives 0.44. That supports a large change's direction, and not its size. The other quantities are unchecked. No measured shift was compared for Li. No measured shift was compared for U.", "limits": "There is no silicon channel, gate metal or fixed charge, and the layer was put at the interface by hand. The potentials have no explicit long-range electrostatics. PET-MAD's energies favour large dipoles more than r²SCAN's do, so it probably exaggerates differences between layers. The slab's free faces can set its gap. The melt's height is fixed by an assumed volume for each oxide, which the added thickness mostly repeats.", "note": "This is one small glass. Its step scatters from glass to glass by 0.6 to 1.2 V, depending on the layer, so only the mean of many is a prediction. A state's shares are as the DFT code divides it among the atoms, and another division would give other shares.", "zero_of_the_shifts": "The blank only adds HfO₂ to HfO₂, which should shift nothing, yet its vacuum step lies 0.26 ± 0.05 V from that of the stack with no layer, for an unknown cause. So the zero of these shifts is unsure by about that much, and those from the blank were mostly more negative than the measured ones.", "threshold_shift_of_all_cells_V": {"mean": -0.603, "standard_error": 0.077, "cells": 122, "mean_from_the_stack_with_no_layer": -0.338}, "r2SCAN": {"vacuum_step_hafnia_less_silica_eV": -0.806, "slab_gap_eV": 1.644, "highest_filled_state_shares": {"O": 0.95, "Si": 0.0, "Hf": 0.05, "U": 0.0, "Li": 0.0}, "lowest_empty_state_shares": {"O": 0.09, "Si": 0.0, "Hf": 0.0, "U": 0.9, "Li": 0.0}, "threshold_shift_V": -0.787, "largest_force_left_eV_per_angstrom": 0.064, "dopants": {"Li": {"effective_coordination_number": 3.12, "oxygen_bond_angstrom": 1.994, "share_of_its_oxygens_on_Si": 0.0, "share_of_its_oxygens_on_Hf": 0.67}, "U": {"effective_coordination_number": 4.55, "oxygen_bond_angstrom": 2.029, "share_of_its_oxygens_on_Si": 0.16, "share_of_its_oxygens_on_Hf": 0.53}}, "Si_O_Si_bridges": 46, "oxygens_on_one_Si": 4, "O_O_bonds": 0}, "structure_from_the_learned_potentials": {"cell_angstrom": [10.5, 10.5, 29.0], "elements": "O O O Si O O Si O O Si Si Si O O Si Si O Si O Si O Si Si Si O O Si O Si O O O Si Si O O Si O O Si O O Si O O O O O O O O O O Si O Si Si O O Si O O O O O O O O Si O O O O O O O Hf Hf Hf Hf Hf Hf O Hf O Hf O O O O Hf O Hf O O O Hf O O Hf O O O O O O Hf Hf O O O O Hf Hf O O O O O O O O O O Hf O O O O O Hf Hf Hf Hf O Hf O Hf O O O O O Hf U O O U U O O Li O O O O O O O U Li O Li Li O O", "tags": "1001000010000011101111011111001000101000010000101111001100011000011101012112222121111112122211222211221111112121212121112122212122112222121212211111111111111111111111", "positions_angstrom": [[1.321, 10.248, 12.712], [1.394, 6.51, 7.42], [8.62, 4.161, 5.163], [0.414, 6.712, 11.101], [8.257, 10.079, 8.702], [5.277, 7.773, 5.634], [3.845, 8.242, 6.202], [9.301, 0.424, 6.601], [5.361, 8.113, 10.241], [4.896, 7.31, 8.913], [1.675, 0.043, 8.788], [8.517, 4.153, 8.291], [9.757, 8.275, 7.334], [2.667, 0.768, 7.751], [8.331, 10.229, 10.334], [6.911, 2.522, 11.051], [5.496, 2.735, 11.941], [6.628, 7.547, 6.488], [4.122, 6.031, 9.585], [2.646, 0.137, 11.874], [4.142, 1.891, 9.894], [6.513, 7.874, 11.374], [4.367, 3.67, 6.205], [5.058, 9.411, 13.517], [9.867, 10.222, 10.864], [9.807, 5.61, 11.617], [8.306, 5.225, 11.154], [4.448, 5.836, 12.264], [2.022, 5.938, 6.037], [6.277, 7.185, 8.055], [7.678, 8.914, 10.989], [3.202, 4.806, 6.071], [3.911, 0.792, 6.741], [8.727, 9.536, 7.252], [6.482, 2.81, 9.512], [3.847, 7.892, 7.806], [10.415, 9.564, 12.267], [3.892, 2.138, 5.783], [4.679, 3.568, 7.795], [0.535, 7.675, 8.14], [0.061, 2.708, 6.331], [7.82, 3.726, 11.669], [7.195, 4.681, 5.833], [7.486, 8.92, 6.42], [1.434, 8.998, 8.384], [0.747, 5.16, 5.321], [5.206, 6.21, 15.081], [3.81, 9.864, 5.96], [0.049, 7.091, 9.568], [7.588, 1.055, 10.99], [4.232, 8.877, 14.796], [2.974, 1.698, 12.212], [7.202, 4.192, 7.371], [10.064, 4.243, 5.982], [7.193, 6.377, 11.453], [3.445, 5.601, 11.021], [5.148, 2.332, 8.723], [7.341, 6.294, 5.772], [0.371, 0.977, 8.587], [3.932, 2.606, 11.32], [2.269, 10.475, 10.298], [2.702, 7.331, 5.448], [9.688, 4.899, 7.434], [8.979, 2.593, 8.407], [5.714, 4.137, 5.355], [1.959, 6.237, 11.183], [3.224, 3.997, 11.008], [8.319, 5.043, 9.571], [9.943, 1.676, 7.456], [3.967, 9.843, 12.354], [5.21, 1.019, 7.736], [9.807, 7.256, 19.648], [9.957, 0.849, 23.837], [2.762, 1.762, 16.607], [9.997, 0.044, 16.224], [1.208, 3.243, 21.821], [2.96, 4.66, 22.303], [1.208, 1.997, 23.409], [8.213, 7.242, 23.412], [4.051, 3.285, 16.488], [6.46, 4.661, 22.302], [8.109, 3.25, 19.744], [4.074, 7.34, 17.741], [9.934, 0.134, 18.263], [7.777, 8.703, 15.444], [1.298, 3.115, 19.692], [8.107, 9.538, 18.214], [8.219, 8.491, 21.83], [9.332, 9.796, 13.417], [1.209, 5.77, 22.022], [9.96, 9.906, 22.315], [1.211, 8.492, 21.829], [8.087, 8.23, 19.743], [9.972, 4.003, 20.123], [9.964, 8.538, 23.792], [2.959, 8.54, 23.785], [8.209, 1.995, 23.407], [2.957, 3.292, 23.778], [6.422, 9.679, 20.194], [3.662, 7.267, 15.796], [9.958, 3.291, 23.783], [4.708, 0.522, 22.019], [0.884, 4.519, 14.744], [1.139, 6.629, 17.93], [6.398, 7.23, 19.369], [4.913, 1.946, 17.93], [4.654, 8.391, 19.585], [2.971, 5.676, 18.536], [4.711, 5.774, 22.014], [6.084, 3.511, 15.74], [6.457, 3.291, 23.773], [3.097, 1.929, 19.809], [2.957, 9.908, 22.312], [6.534, 0.523, 18.493], [2.964, 6.097, 23.831], [6.433, 4.428, 20.229], [8.211, 0.518, 22.023], [8.637, 1.572, 18.823], [6.151, 0.032, 13.934], [2.894, 7.153, 19.939], [2.959, 0.852, 23.834], [0.927, 1.463, 18.631], [1.207, 0.52, 22.024], [4.706, 3.248, 21.819], [6.458, 9.909, 22.311], [2.978, 4.428, 20.208], [6.461, 6.098, 23.83], [7.384, 5.13, 13.993], [8.215, 3.242, 21.821], [8.212, 5.771, 22.019], [2.948, 0.552, 18.37], [4.808, 3.103, 19.714], [4.707, 1.998, 23.403], [4.712, 7.244, 23.409], [9.96, 6.096, 23.835], [9.96, 4.658, 22.307], [10.064, 9.736, 20.142], [1.211, 7.243, 23.414], [3.023, 5.246, 16.355], [6.462, 8.54, 23.783], [2.948, 9.709, 20.11], [4.71, 8.496, 21.827], [6.456, 0.851, 23.832], [1.096, 8.21, 19.657], [5.57, 4.7, 13.781], [0.219, 7.994, 12.047], [6.436, 1.901, 19.959], [8.086, 10.486, 14.998], [8.116, 3.349, 16.136], [8.408, 1.943, 14.509], [4.006, 3.731, 14.342], [0.881, 1.824, 16.158], [9.918, 3.037, 16.56], [1.675, 7.366, 15.458], [4.619, 4.456, 18.164], [1.622, 4.129, 18.045], [7.27, 1.157, 16.632], [5.924, 8.19, 12.832], [9.157, 5.546, 16.052], [0.732, 5.518, 16.249], [7.89, 6.756, 15.174], [7.665, 4.141, 17.949], [6.34, 5.499, 18.638], [0.853, 9.051, 16.079], [1.325, 9.479, 18.025], [4.748, 9.922, 18.214]]}, "structure_after_r2SCAN": {"cell_angstrom": [10.5, 10.5, 29.0], "elements": "O O O Si O O Si O O Si Si Si O O Si Si O Si O Si O Si Si Si O O Si O Si O O O Si Si O O Si O O Si O O Si O O O O O O O O O O Si O Si Si O O Si O O O O O O O O Si O O O O O O O Hf Hf Hf Hf Hf Hf O Hf O Hf O O O O Hf O Hf O O O Hf O O Hf O O O O O O Hf Hf O O O O Hf Hf O O O O O O O O O O Hf O O O O O Hf Hf Hf Hf O Hf O Hf O O O O O Hf U O O U U O O Li O O O O O O O U Li O Li Li O O", "tags": "1001000010000011101111011111001000101000010000101111001100011000011101012112222121111112122211222211221111112121212121112122212122112222121212211111111111111111111111", "positions_angstrom": [[1.296, 10.248, 12.709], [1.394, 6.51, 7.42], [8.62, 4.161, 5.163], [0.342, 6.748, 11.106], [8.257, 10.079, 8.702], [5.277, 7.773, 5.634], [3.845, 8.242, 6.202], [9.301, 0.424, 6.601], [5.354, 8.12, 10.237], [4.896, 7.31, 8.913], [1.675, 0.043, 8.788], [8.517, 4.153, 8.291], [9.757, 8.275, 7.334], [2.667, 0.768, 7.751], [8.314, 10.225, 10.334], [6.889, 2.514, 11.068], [5.461, 2.738, 11.944], [6.628, 7.547, 6.488], [4.091, 6.045, 9.581], [2.605, 0.149, 11.862], [4.103, 1.93, 9.874], [6.502, 7.877, 11.37], [4.367, 3.67, 6.205], [4.993, 9.445, 13.452], [9.843, 10.25, 10.874], [9.752, 5.631, 11.614], [8.26, 5.22, 11.146], [4.337, 6.002, 12.258], [2.022, 5.938, 6.037], [6.277, 7.185, 8.055], [7.69, 8.887, 10.976], [3.202, 4.806, 6.071], [3.911, 0.792, 6.741], [8.727, 9.536, 7.252], [6.472, 2.8, 9.523], [3.847, 7.892, 7.806], [10.36, 9.603, 12.293], [3.892, 2.138, 5.783], [4.679, 3.568, 7.795], [0.535, 7.675, 8.14], [0.061, 2.708, 6.331], [7.816, 3.715, 11.651], [7.195, 4.681, 5.833], [7.486, 8.92, 6.42], [1.434, 8.998, 8.384], [0.747, 5.16, 5.321], [4.924, 6.275, 15.028], [3.81, 9.864, 5.96], [0.012, 7.115, 9.565], [7.537, 1.032, 10.998], [4.139, 8.946, 14.716], [2.945, 1.708, 12.198], [7.202, 4.192, 7.371], [10.064, 4.243, 5.982], [7.138, 6.363, 11.456], [3.378, 5.654, 11.006], [5.148, 2.332, 8.723], [7.341, 6.294, 5.772], [0.371, 0.977, 8.587], [3.904, 2.618, 11.31], [2.244, 10.491, 10.293], [2.702, 7.331, 5.448], [9.688, 4.899, 7.434], [8.979, 2.593, 8.407], [5.714, 4.137, 5.355], [1.884, 6.256, 11.165], [3.234, 4.041, 11.071], [8.287, 5.052, 9.56], [9.943, 1.676, 7.456], [3.933, 9.832, 12.26], [5.21, 1.019, 7.736], [9.387, 7.485, 19.569], [9.544, 1.084, 23.753], [2.378, 1.941, 16.543], [9.68, 0.295, 16.169], [0.794, 3.477, 21.737], [2.547, 4.894, 22.218], [0.794, 2.232, 23.324], [7.8, 7.476, 23.328], [3.652, 3.457, 16.435], [6.046, 4.895, 22.217], [7.709, 3.495, 19.663], [3.721, 7.553, 17.645], [9.529, 0.366, 18.23], [7.574, 8.881, 15.346], [0.902, 3.368, 19.605], [7.715, 9.777, 18.121], [7.806, 8.726, 21.745], [9.29, 9.921, 13.434], [0.796, 6.005, 21.937], [9.547, 10.14, 22.231], [0.798, 8.726, 21.744], [7.678, 8.47, 19.662], [9.57, 4.241, 20.02], [9.55, 8.773, 23.707], [2.546, 8.775, 23.701], [7.795, 2.229, 23.323], [2.544, 3.527, 23.693], [6.021, 9.927, 20.096], [3.371, 7.408, 15.706], [9.545, 3.525, 23.698], [4.295, 0.756, 21.934], [0.52, 4.766, 14.64], [0.76, 6.849, 17.873], [5.99, 7.466, 19.301], [4.572, 2.184, 17.847], [4.265, 8.631, 19.507], [2.586, 5.917, 18.456], [4.297, 6.009, 21.93], [5.67, 3.602, 15.65], [6.043, 3.526, 23.688], [2.702, 2.18, 19.711], [2.544, 10.143, 22.227], [6.139, 0.773, 18.407], [2.55, 6.332, 23.746], [6.034, 4.669, 20.124], [7.798, 0.753, 21.938], [8.242, 1.818, 18.75], [6.017, 0.146, 13.837], [2.508, 7.398, 19.849], [2.545, 1.086, 23.749], [0.515, 1.701, 18.581], [0.793, 0.754, 21.94], [4.293, 3.482, 21.734], [6.045, 10.144, 22.226], [2.564, 4.677, 20.118], [6.047, 6.332, 23.745], [7.097, 5.074, 14.026], [7.801, 3.477, 21.736], [7.798, 6.006, 21.934], [2.515, 0.749, 18.34], [4.419, 3.336, 19.639], [4.294, 2.232, 23.318], [4.298, 7.479, 23.324], [9.546, 6.33, 23.75], [9.547, 4.892, 22.222], [9.65, 9.961, 20.064], [0.797, 7.477, 23.329], [2.65, 5.46, 16.257], [6.048, 8.774, 23.698], [2.538, 9.948, 20.036], [4.296, 8.731, 21.742], [6.043, 1.086, 23.747], [0.685, 8.407, 19.586], [5.254, 4.734, 13.77], [0.13, 8.02, 12.066], [6.048, 2.134, 19.888], [7.898, 10.665, 14.921], [7.782, 3.532, 16.035], [8.169, 2.153, 14.449], [3.611, 3.893, 14.27], [0.508, 2.02, 16.111], [9.59, 3.302, 16.5], [1.39, 7.592, 15.401], [4.219, 4.676, 18.073], [1.269, 4.344, 17.926], [6.987, 1.391, 16.525], [5.926, 8.24, 12.827], [8.81, 5.757, 15.981], [0.376, 5.726, 16.162], [7.52, 6.917, 15.056], [7.263, 4.332, 17.81], [5.922, 5.733, 18.532], [0.542, 9.24, 16.062], [0.919, 9.7, 17.97], [4.339, 10.164, 18.141]]}, "run_times": ["melt and quench of 2 cells with the learned potential PET-MAD, 64 runs (166 atoms): 2,204 to 5,526 s each on 4 vCPUs (AMD EPYC, Intel Xeon).", "r²SCAN relaxation, 127 runs (166 atoms): 460 to 5,782 s each on 16 vCPUs (AMD EPYC, Intel Xeon).", "HSE06 single point, 4 runs (166 atoms): 668 to 1,312 s each on 16 vCPUs (AMD EPYC, Intel Xeon)."]}